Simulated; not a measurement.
{"formula": "BiFeIn2O6", "space_group": "R3", "property": "relaxed structure and formation energy", "method": {"name": "r²SCAN+U (U = 2.5 eV on Fe)", "program": "dft", "known_error": "On oxides and halides with a U in our tests, it missed measured formation enthalpies by 0.03 eV per atom and volumes by 1% on average. Its competing phases and elements may have used any of our builds. Put on one zero, their energies agreed within 0.13 meV per atom in nine of ten, but about one magnetic run in fifty ended in another state."}, "notes": ["A learned potential took the relaxation's first steps, and DFT finished it. No distortion of lower symmetry was looked for, except any that an order of spins or orbitals brings, so the crystal may be unstable against one.", "The values with spin–orbit coupling rest on a further run, with no atom moved and the spins started along c. All the others leave it out. In our tests on four compounds of Pb, formation energies lay 0.12 eV per atom below measured enthalpies on average without the coupling, and 0.03 below with it.", "The hull is built from a list of measured and predicted phases of these elements, in the same method. Most of those were relaxed by a learned potential and then loosely by DFT, which in a few left the potential's cell as it was.", "The energies of the metals with a U, and of O₂, F₂ and Cl₂, each have a shift that is fitted to measured formation enthalpies.", "A label such as In1 counts that element's sites, in the structure's order.", "Our list of phases has no other structure of this formula, so none was compared.", "Its gap is called direct or indirect in the zone of the magnetic cell, which is twice as large as the crystal's primitive cell and folds its bands.", "In our tests on oxides, the gap in r²SCAN with a U missed measured ones by 0.5 eV on average, and was about as often too wide as too narrow.", "r²SCAN+U can choose the wrong magnetic order, or give one to a crystal that really has none."], "values": {"formation_energy_eV_per_atom": -1.644, "energy_above_hull_meV_per_atom": 94, "band_gap_eV": 2.07, "gap_is_direct": false, "least_direct_gap_eV": 2.16, "density_g_per_cm3": 7.57, "volume_Å3_per_atom": 12.95, "magnetic_order": "antiferromagnetic", "kind_of_order_is_decided_in_this_method": true, "net_moment_μB_per_formula_unit": 0.0, "formation_energy_with_spin_orbit_eV_per_atom": -1.595, "band_gap_with_spin_orbit_eV": 2.0, "dimensions_of_bonding": 3, "is_polar": true, "nearest_neighbours_Å": {"Fe–O": 2.03, "In–O": 2.12, "Bi–O": 2.27}, "neighbours": {"Bi": "6 O (3 at 2.27 and 3 at 2.51 Å)", "Fe": "6 O (3 at 2.03 and 3 at 2.11 Å) [FeO₆ octahedron, angles 78 to 103°]", "In1": "6 O (3 at 2.15 and 3 at 2.26 Å) [InO₆ octahedron, angles 72 to 103°]", "In2": "6 O (3 at 2.12 and 3 at 2.25 Å) [InO₆ octahedron, angles 78 to 103°]", "O1": "1 Fe at 2.11 Å, 2 In at 2.12 and 2.26 Å and 1 Bi at 2.27 Å", "O2": "1 Fe at 2.03 Å, 2 In at 2.15 and 2.25 Å and 1 Bi at 2.51 Å"}, "shortest_distances_of_other_pairs_Å": {"Fe–In": 3.1, "Bi–In": 3.19, "Bi–Fe": 3.89, "In–In": 3.94}, "lowest_mixture_of_other_formulas": [{"formula": "In2O3", "space_group": "Ia-3", "share_of_atoms": 0.5, "formation_energy_eV_per_atom": -1.94, "structure_is_from": "the Materials Project"}, {"formula": "Bi2O3", "space_group": "P2_1/c", "share_of_atoms": 0.25, "formation_energy_eV_per_atom": -1.373, "structure_is_from": "the Materials Project"}, {"formula": "Fe2O3", "space_group": "R-3c", "share_of_atoms": 0.25, "formation_energy_eV_per_atom": -1.703, "structure_is_from": "the Materials Project"}], "energy_above_that_mixture_meV_per_atom": 94}, "structure": {"cell": {"a": 5.531, "c": 14.667}, "sites": [["Bi", "3a", 0, 0, 0], ["Fe", "3a", 0, 0, 0.485], ["In", "3a", 0, 0, 0.2733], ["In", "3a", 0, 0, 0.7823], ["O", "9b", 0.0291, 0.2915, 0.3862], ["O", "9b", 0.0232, 0.6809, 0.5447]], "relaxed_in": "r²SCAN+U (U = 2.5 eV on Fe)", "before_relaxation": {"source": "a calculated one from the Alexandria database", "space_group": "R3", "cell": {"a": 5.591, "c": 14.871}, "sites": [["Bi", "3a", 0, 0, 0], ["Fe", "3a", 0, 0, 0.4863], ["In", "3a", 0, 0, 0.2752], ["In", "3a", 0, 0, 0.7841], ["O", "9b", 0.0254, 0.2896, 0.3896], ["O", "9b", 0.0249, 0.6832, 0.548]]}}, "notes_on_the_results": {"notes": ["Through its 6 O, Bi shares a face with 1 In, edges with 3 In, and corners with 6 Fe and 3 In. Through its 6 O, Fe shares a face with 1 In, edges with 3 In, and corners with 6 Bi and 3 In. Through its 6 O, In1 shares a face with 1 Fe, edges with 3 Bi, and corners with 3 Fe and 6 In (In–O–In 127 to 139°). Through its 6 O, In2 shares a face with 1 Bi, edges with 3 Fe, and corners with 3 Bi and 6 In (In–O–In 127 to 139°).", "The formation energy is relative to rhombohedral Bi, Fe's fitted energy, tetragonal In and O₂'s fitted energy.", "Occupations of the d shells' natural orbitals, out of 1 for each spin, with U = 2.5 eV on Fe: Fe, majority 1.00 × 3, 0.99 × 2 and minority 0.26, 0.25, 0.09 × 3."]}, "run_times": {"relaxation_and_ground_state": ["The learned potential PET-OMat, first guess at the structure, which DFT may not use (10 atoms): 9 s on 4 vCPUs (AMD EPYC).", "r²SCAN+U single point, 5 runs: from 5 s (10 atoms, 4×4×4 k-mesh, light settings) to 10 s (20 atoms, 32 k-points, spin-polarised, light settings) on 4 vCPUs, summing to 41 s.", "r²SCAN+U single point, 5 runs (spin-polarised): from 14 s (20 atoms, 32 k-points, light settings) to 1.7 min (20 atoms, 200 k-points) on 16 vCPUs, summing to 2.6 min.", "r²SCAN+U relaxation (10 atoms, 4×4×4 k-mesh, spin-polarised, 6 steps): 19 s on 4 vCPUs (Intel Xeon).", "r²SCAN+U single point with band energies, 3 runs (20 atoms, spin-polarised): from 14 s (24 k-points, bands at 13 k-points) to 2.1 min (200 k-points, bands at 53 k-points) on 16 vCPUs (Intel Xeon), summing to 3.9 min.", "r²SCAN+U+SOC single point with band energies (20 atoms, 24 k-points, bands at 13 k-points): 34 s on 16 vCPUs (Intel Xeon).", "Together these used 2.0 vCPU-hours."]}}